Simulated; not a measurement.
{"formula": "W2MoSe2S4", "space_group": "P3m1", "property": "effective masses", "method": {"name": "r²SCAN+rVV10 without spin–orbit coupling or phonons, as the bare bands' conductivity masses, averaged over each edge's carriers at 300 K", "program": "The DFT code and BoltzTraP2 26.3.1", "known_error": "In our tests against HSE06 with spin–orbit coupling, r²SCAN's mean masses were 8% off for the electrons of 12 semiconductors and 13% off for the holes of nine, which were mostly too light."}, "notes": ["A carrier's mass is the harmonic mean over directions.", "The distance to the next band is the least at one k-point, among the states within 0.1 eV of the edge.", "Spin–orbit coupling on its heavy atoms can change the masses markedly."], "caution": "Some of these results are doubtful; see the notes after them.", "structure": {"cell": {"a": 3.21, "c": 19.653}, "sites": [["W", "1a", 0, 0, 0], ["W", "1b", "1/3", "2/3", 0.3163], ["Mo", "1a", 0, 0, 0.6433], ["Se", "1b", "1/3", "2/3", 0.5572], ["Se", "1b", "1/3", "2/3", 0.7293], ["S", "1a", 0, 0, 0.2375], ["S", "1a", 0, 0, 0.3951], ["S", "1b", "1/3", "2/3", 0.0788], ["S", "1b", "1/3", "2/3", 0.9212]], "relaxed_in": "r²SCAN+rVV10", "starting_structure": "a calculated one from the Alexandria database"}, "values": {"electron_mass_mₑ": 0.46, "electron_masses_by_direction_mₑ": {"in the ab plane": 0.31, "along c": 15}, "electron_density_of_states_mass_mₑ": 1.8, "effective_density_of_conduction_states_at_300_K_per_cm3": 6.2e+19, "conduction_bottom_at": "K", "distance_to_the_next_conduction_band_eV": 0.0, "hole_mass_mₑ": 0.93, "hole_masses_by_direction_mₑ": {"in the ab plane": 0.71, "along c": 2.5}, "hole_density_of_states_mass_mₑ": 0.88, "effective_density_of_valence_states_at_300_K_per_cm3": 2.1e+19, "valence_top_at": "A", "distance_to_the_next_valence_band_eV": 0.2}, "ground_state": {"method": "r²SCAN+rVV10", "program": "dft", "energy_above_hull_meV_per_atom": 20, "magnetic_order": "none"}, "notes_on_the_results": {"notes": ["Two bands meet at the conduction bottom, to within 5 meV.", "With spin–orbit coupling the conduction bottom is at H, so the electrons' masses may differ from these.", "The remaining notes are on the crystal's structure and ground state.", "At its size, the gap in r²SCAN+rVV10 is typically 20 to 40% too narrow, by our tests, and can be under half the real one."]}, "run_times": {"this_property": ["r²SCAN+rVV10 single point with band energies, 3 runs (9 atoms, 98 k-points): from 7 s (bands at 1 k-point) to 18 s (bands at 83 k-points) on 4 vCPUs (AMD EPYC), summing to 38 s.", "r²SCAN+rVV10 single point with band energies, 4 runs (9 atoms, 98 k-points): from 9 s (bands at 253 k-points) to 18 s (bands at 320 k-points) on 16 vCPUs (AMD EPYC), summing to 51 s.", "BoltzTraP2, band interpolation and Boltzmann transport (9 atoms, 4 bands, 560 irreducible k-points): 28 s on 4 vCPUs (Intel Xeon).", "Together these used 18 vCPU-minutes."]}}